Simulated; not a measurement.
{"formula": "Zr4FePt", "space_group": "I422", "property": "orbital make-up of the electronic states", "method": {"name": "r²SCAN, with Löwdin's projections of the states", "program": "our DFT code", "known_error": "In our tests on 61 crystals, our DFT code and VASP agreed within 0.05 eV on a centre and 1 point on a share nine times in ten, but another choice of orbitals often changes a share by 10 to 60% of itself, and typically moves a centre by 0.1 eV, or by 0.3 for an early metal's d and 0.7 for a metal's p."}, "notes": ["Our DFT code projects the states on free atoms' orbitals, made orthogonal by Löwdin's method, and our own script averages over energy, so counts and shares are approximate.", "A shell's centre is the mean energy of the middle 80% of its filled states, over all its element's atoms, and its marks are the means around their 10% and 90% points. Its count includes its share of the bonds, so a formally empty shell has one too.", "Energies are from the Fermi level, and states are counted down to −12 eV, or −17 for Zr 4d. A shell may have gaps between its marks, so its centre is a mean and needn't be a level. Weight in a distant band can pull a mark far out, and the centre too.", "Densities of states are of both spins, and are converged to about 5%, except beside narrow peaks and in dips. Those at the Fermi level are averaged over about 0.1 eV, so beside a steep edge they take in its tail.", "The rest of the states lies in shells that aren't named, such as most elements' outer s, or in no orbital, as between the atoms. Most metals' empty p shells aren't projected on, so their neighbours' counts and shares take in part of that weight.", "These states are calculated without spin–orbit coupling, which would split Pt 5d.", "The remaining notes are on the crystal's structure and ground state.", "r²SCAN puts the magnetic metals Cr, Fe and Co too low in energy beside many of their compounds, so one that has been made can seem unstable, most of all where that element is among its competing phases.", "r²SCAN can give a metal moments that are too large, or that the real one lacks, and can choose the wrong order."], "structure": {"cell": {"a": 6.697, "c": 5.312}, "sites": [["Zr", "8j", 0.1611, 0.6611, 0.25], ["Fe", "2a", 0, 0, 0], ["Pt", "2b", 0, 0, 0.5]], "relaxed_in": "r²SCAN", "starting_structure": "a calculated one, made by putting other elements into a structure from the Materials Project or the Crystallography Open Database and relaxing it with the learned potential PET-OMat"}, "values": {"filled_shells": {"Zr 4d": {"electrons_per_atom": 3.1, "centre_eV": -1.55, "lower_mark_eV": -4.4, "upper_mark_eV": -0.3}, "Fe 3d": {"electrons_per_atom": 6.7, "centre_eV": -2.66, "lower_mark_eV": -4.2, "upper_mark_eV": -0.8}, "Pt 5d": {"electrons_per_atom": 8.8, "centre_eV": -4.42, "lower_mark_eV": -5.0, "upper_mark_eV": -2.8}}, "states_at_the_fermi_level_per_eV_per_atom": 0.99, "mean_states_per_eV_per_atom_in_ranges_from_the_fermi_level": {"−1.5 to 0 eV": 1.19, "−0.3 to 0 eV": 0.98, "0 to 0.3 eV": 1.25, "0 to 1.5 eV": 1.03}, "shares_at_the_fermi_level_percent": {"Zr 4d": 70, "Fe 3d": 12, "Pt 5d": 3, "the rest": 16}, "states_at_the_fermi_level_per_eV_per_atom_of_its_element": {"Zr 4d": 1.04, "Fe 3d": 0.71, "Pt 5d": 0.15}}, "ground_state": {"method": "r²SCAN", "program": "our DFT code", "energy_above_hull_meV_per_atom": 60, "magnetic_order": "ferromagnetic"}, "notes_on_the_results": {"notes": ["Within 1.5 eV of the Fermi level the density of states, per eV and atom and averaged over about 0.1 eV, is highest (1.62) at −0.75 eV. It stays above half of that from −1.58 to +1.28 eV, which reaches beyond those 1.5 eV. Within 1.5 eV of the Fermi level it is lowest (0.74) at +1.40 eV."]}, "run_times": {"this_property": ["Our DFT code, r²SCAN single point with density of states (6 atoms, 9×9×9 k-mesh, 16×16×16 k-mesh for the density of states, spin-polarised): 59 s on 16 vCPUs (AMD EPYC)."]}}